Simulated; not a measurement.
{"formula": "CoNi4Rh2Ir", "space_group": "P2/m", "property": "magnetocrystalline anisotropy and orbital moments", "method": {"name": "r²SCAN with spin–orbit coupling, in the projected form, by second variation, summed by tetrahedra, without the spins' canting", "program": "dft", "known_error": "On 20 ferromagnetic metals in our tests, given their measured structures and orders, it had the measured easy direction for 16 and the anisotropy constant within a factor of two for 10, but another order can reverse its sign. r²SCAN has no unique form for spins that can tilt. On 60 random magnets with small cells, in the DFT code but with smearing, older PAW data and coarser k-meshes, the spin–orbit part in its multicollinear form, which we trust less, differed from the projected form's by a median of 21%, and had the other sign for 6."}, "notes": ["The anisotropy field is 2K/M, the magnetic hardness is √(K/μ₀M²), and the bound on the energy product is for a coercivity as large as that field.", "With so heavy an element, second variation can be a third off a self-consistent result.", "The anisotropy is for 0 K, and includes the dipolar energy. We haven't tested the orbital moments against measurements.", "An element's sites are numbered as they come in the structure.", "The remaining notes are on the crystal's structure and ground state.", "r²SCAN puts the magnetic metals Cr, Fe and Co too low in energy beside many of their compounds, so one that has been made can seem unstable, most of all where that element is among its competing phases.", "r²SCAN can give a metal moments that are too large, or that the real one lacks, and can choose the wrong order."], "structure": {"cell": {"a": 4.468, "b": 2.6, "c": 8.484, "beta": 100.56}, "sites": [["Co", "1a", 0, 0, 0], ["Ni", "2m", 0.2493, 0, 0.7523], ["Ni", "2n", 0.2417, 0.5, 0.2456], ["Rh", "1f", 0, 0.5, 0.5], ["Rh", "1g", 0.5, 0, 0.5], ["Ir", "1e", 0.5, 0.5, 0]], "relaxed_in": "r²SCAN", "starting_structure": "a calculated one from the Alexandria database"}, "values": {"anisotropy_constant_MJ_per_m3": 1.36, "anisotropy_energy_meV_per_magnetic_atom": 0.16, "easy_axis": "[1 0 −0.43]", "hard_axis": "b", "direction_is_clear_of_the_k_point_error": true, "anisotropy_field_T": 4.0, "magnetic_hardness_parameter": 1.54, "bound_on_the_energy_product_kJ_per_m3": 144, "spin_magnetisation_T": 0.85, "orbital_moments_μB": {"spins along [1 0 −0.43]": {"Co": 0.1, "Ni1": 0.049, "Ni2": 0.067, "Rh1": 0.034, "Rh2": 0.044, "Ir": 0.082}, "spins along [1 0 0.60]": {"Co": 0.09, "Ni1": 0.066, "Ni2": 0.061, "Rh1": 0.028, "Rh2": 0.031, "Ir": 0.082}}}, "ground_state": {"method": "r²SCAN", "program": "dft", "energy_above_hull_meV_per_atom": 52, "magnetic_order": "ferromagnetic"}, "notes_on_the_results": {"notes": ["Spin–orbit coupling is added to the collinear state by second variation. In r²SCAN the spin moments within atomic spheres are Co 2.00, Ni1 0.89, Ni2 0.99, Rh1 0.51, Rh2 0.59, Ir 0.66 μB. The magnetic atoms are taken to be those of Co, Ni1 and Ni2.", "The easiest direction is [1 0 −0.43]. Spins along [1 0 0.60] cost 0.165 meV per magnetic atom more, and along b, the hardest, 0.641. The barrier between the first two is K = 1.36 MJ/m³, to within about 0.20 from the k-points and how they are summed.", "In meV per magnetic atom, the energy along [1 0 0.60] less that along [1 0 −0.43] is made of +0.150 from spin–orbit coupling in second variation with smearing, +0.015 from removing the smearing and +0.000 from the dipolar fields between the atoms (without a sample's shape). Half the change in each element's spin–orbit energy is Co −0.038, Ni −0.045, Rh +0.065, Ir +0.115. That splits what two elements cause together equally between them, and would add up to the first part if second order were exact. Here the shares add up to +0.096, which is far from it, so they are at best a rough guide to which element causes the anisotropy.", "Orbital moments are means over a site's atoms, projected on orthogonalised (Löwdin) atomic orbitals, in second variation, and positive where parallel to the atom's spin.", "The dipolar part is summed over the spin density of the run without spin–orbit coupling. It leaves out each atom's field on itself, taking an atom to be all the points that lie nearest to it.", "In its projected form, r²SCAN sees the spin density only along the direction that is being tested, so a tilt of the spins away from that direction has no exchange field. Symmetry lets the spins cant when they lie along some of these directions. The projected form leaves out the energy of that canting, which can exceed the whole anisotropy, and reverse its sign.", "The finest k-mesh has 10,584 points. The directions' energies are summed on it by tetrahedra, which have no smearing but converge more slowly with the k-mesh. The density, the spin and orbital moments and the elements' shares have a Gaussian smearing of 0.1 eV. The PAW data and the cutoff, of 627 eV, are the defaults of the DFT code."]}, "run_times": {"this_property": ["r²SCAN single point (8 atoms, 392 k-points, spin-polarised): 78 s on 8 vCPUs (Intel Xeon).", "NumPy and SciPy, dipolar sum over the spin density: 5 s on 8 vCPUs (Intel Xeon).", "r²SCAN single point with force-theorem magnetic anisotropy, continued from the converged state, 2 runs (8 atoms, 392 k-points, spin-polarised): 13 min (3,136-point k-mesh for the non-self-consistent bands) and 30 min (10,584-point k-mesh for the non-self-consistent bands) on 8 vCPUs (Intel Xeon).", "Together these used 6.0 vCPU-hours."]}}